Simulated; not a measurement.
{"formula": "Au2Zn8Ga", "space_group": "C2/m", "property": "optical response and colour of a metal", "method": {"name": "r²SCAN", "program": "dft", "known_error": "In our tests on 21 metals, its reflectance near 633 nm missed the measured one by 4 percentage points in the median, but by 19 to 28 in copper, TiN and AuAl₂, and in an earlier test by 38 in VN."}, "notes": ["The spectrum is that of independent particles, without local fields or spin–orbit coupling. The free electrons' damping isn't calculated, but taken as 0.1 eV. The transitions between bands are smeared by 0.1 eV, and their lifetimes, which would smooth peaks and dips, are left out.", "A reflectance is a flat surface's at normal incidence, and the colour is that of its mirror reflection in daylight. They and ε are means over polarisations. The film is free-standing and has that mean ε, and the sunlight is AM1.5G. The sphere is far smaller than the wavelength, and a value for a range is a mean over photon energy.", "The lowest plasmon is taken as the first energy at which ε₁ rises through zero with an ε₂ under 2, or under 5 if that zero is sharp. The strongest peak of energy loss can lie far higher. Over 8 eV ε₁ often grazes zero, so the plasmon can be many eV wide, and another zero could have counted. Its energy hasn't been tested against measurement."], "values": {"unscreened_plasma_energy_of_free_electrons_eV": 7.72, "least_unscreened_plasma_energy_over_polarisations_eV": 6.45, "polarisation_of_plasmon_and_onset": "in the direction in which the crystal conducts best", "lowest_plasmon_eV": 11.66, "interband_onset_eV": null, "reflectance_percent": {"450 nm": 76, "550 nm": 80, "633 nm": 82, "650 nm": 82}, "permittivity_at_633_nm": {"ε1": -29, "ε2": 21}, "interband_ε2": {"0.5 eV": 132, "0.75 eV": 86, "1 eV": 66, "1.25 eV": 45, "1.5 eV": 35, "2 eV": 19, "3 eV": 11, "5 eV": 3.0}, "plasmonic_quality_−ε1/ε2_at_633_nm": 1.4, "colour_CIELAB": {"L*": 92, "a*": 0, "b*": 3, "C*": 3}, "sunlight_absorbed_by_an_opaque_piece_percent": 18, "daylight_through_a_10_nm_film_percent": 17, "width_of_hyperbolic_range_eV": 0.0, "absorption_of_a_small_sphere_in_water_um2_per_um3": {"400 to 700 nm": 8.3, "700 to 1350 nm": 1.7}, "mean_interband_ε2_from_800_to_2500_nm": 68}, "structure": {"cell": {"a": 13.63, "b": 3.838, "c": 6.542, "beta": 100.54}, "sites": [["Au", "4i", 0.2747, 0, 0.3324], ["Zn", "4i", 0.0941, 0, 0.4752], ["Zn", "4i", 0.1785, 0, 0.9244], ["Zn", "4i", 0.3606, 0, 0.7853], ["Zn", "4i", 0.4615, 0, 0.2762], ["Ga", "2a", 0, 0, 0]], "relaxed_in": "r²SCAN", "starting_structure": "a calculated one from the Alexandria database"}, "ground_state": {"method": "r²SCAN", "program": "dft", "energy_above_hull_meV_per_atom": 65, "magnetic_order": "none"}, "notes_on_the_results": {"notes": ["The free electrons' plasma energy is 7.72 eV (8.3 along b, 8.2 at 21° from c and 6.5 at 11° from a). The plasmon is given for light polarised in the direction in which the crystal conducts best. With the transitions between bands, the lowest plasmon lies at 11.66 eV, where that polarisation's ε₁ rises through zero and ε₂, with the free electrons' part, is 1.3.", "For light polarised in the direction in which the crystal conducts best, the ε₂ of the transitions between bands is already over 1 at 0.3 eV, the lowest energy that is looked at, so no onset is given. A clear window, in which it stays under 1 just above the plasmon, is looked for only where the plasmon lies under 5 eV.", "At 633 nm, by axis, ε is −36 + 16i at 22° from c, −32 + 20i along b and −20 + 26i at 11° from a. Depending on the polarisation, the reflectance runs from 74 to 88%, a contrast of 14 points.", "The absorption of a small sphere of it in water has no strong, clear peak between 0.5 and 5 eV, but rises to 139 μm² per μm³ by 5 eV. The sphere's plasmon needs ε₁ near −3.5 and a small ε₂."]}, "run_times": {"this_property": ["r²SCAN single point with independent-particle optics (11 atoms, 392 k-points, 196-point k-mesh for the optics, 128 bands, k·p interpolation between the k-points): 49 s on 16 vCPUs (AMD EPYC)."]}}